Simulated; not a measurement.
{"formula": "Ag3Co(CN)6", "space_group": "P-31m", "property": "phonon spectrum", "method": {"name": "harmonic phonons by finite displacements in r²SCAN", "program": "The DFT code for the forces and phonopy 4.13 for the interpolation, with our own scripts for the force constants and sums", "known_error": "In our tests of r²SCAN on insulators without moments, the highest optical frequency at Γ, without any longitudinal shift, was typically 1.3% from the measured one (91 crystals) and the entropy at 298 K 1.2% (62), with nine in ten within about 6 and 4%, but one soft polar mode was 30% too low."}, "notes": ["The force constants are from frozen waves at 4 distinct wavevectors, on a superlattice that is at least 13 Å across.", "The LO–TO splitting is from Born charges and ε∞ found by perturbation theory with r²SCAN.", "The sums over the modes are given whether or not the crystal survives to each temperature, and leave out anharmonicity and thermal expansion.", "An instability between the calculated wavevectors could be missed, as could a weak one to a uniform strain.", "The Debye temperature is that of a Debye spectrum with the same mean frequency, and can lie far from the usual one, which rests on the sound waves.", "The dispersion's lines are in the reciprocal axes of the conventional cell, and run from Γ up to the wave that doubles the primitive cell. A point with * is interpolated, which is least sure for the lowest branches, and can make a real mode imaginary. At ζ = 0 the longitudinal modes have their shift for that direction.", "The remaining notes are on the crystal's structure and ground state.", "The gap in r²SCAN is typically 20 to 30% too narrow, by our tests."], "caution": "Some of these results are doubtful; see the notes after them.", "structure": {"cell": {"a": 6.658, "c": 7.411}, "sites": [["Ag", "3f", 0.5, 0, 0], ["Co", "1b", 0, 0, 0.5], ["C", "6k", 0.2218, 0, 0.3462], ["N", "6k", 0.3455, 0, 0.2366]], "relaxed_in": "r²SCAN", "starting_structure": "a calculated one from the Materials Project"}, "values": {"has_imaginary_modes": null, "highest_frequency_cm-1": 2266, "optical_frequencies_at_gamma_cm-1": [41, 42, 42, 49, 50, 50, 89, 96, 96, 136, 136, 147, 147, 172, 184, 186, 186, 193, 282, 291, 291, 340, 343, 343, 452, 452, 453, 492, 492, 492, 508, 508, 520, 536, 536, 545, 600, 600, 604, 2228, 2228, 2228, 2233, 2233, 2266], "frequencies_at_zone_boundary_cm-1": {"A": [15, 15, 38, 42, 42, 42, 60, 60, 107, 107, 131, 133, 136, 136, 144, 156, 167, 167, 215, 224, 224, 226, 226, 236, 348, 349, 349, 451, 451, 451, 487, 487, 494, 494, 494, 507, 565, 565, 568, 594, 594, 599, 2226, 2226, 2234, 2234, 2238, 2265], "M": [23, 25, 30, 38, 39, 40, 41, 76, 95, 111, 113, 116, 121, 142, 147, 152, 178, 179, 190, 214, 217, 232, 234, 288, 343, 347, 349, 451, 451, 451, 492, 493, 493, 494, 495, 514, 539, 565, 566, 596, 597, 602, 2224, 2229, 2232, 2234, 2236, 2265], "L": [27, 33, 34, 34, 35, 42, 44, 46, 79, 95, 101, 122, 128, 141, 143, 154, 168, 178, 178, 195, 226, 233, 286, 295, 341, 346, 346, 451, 452, 452, 491, 492, 492, 494, 508, 518, 538, 539, 566, 595, 603, 603, 2226, 2228, 2230, 2236, 2239, 2265]}, "dispersion_cm-1": {"(ζ, 0, 0)": {"ζ = 0": [0, 0, 0, 41, 42, 42, 49, 50, 54, 89, 96, 96, 136, 144, 147, 147, 172, 184, 186, 189, 193, 282, 291, 292, 340, 343, 343, 452, 453, 453, 492, 492, 492, 508, 513, 520, 536, 536, 545, 601, 602, 604, 2227, 2228, 2233, 2233, 2233, 2266], "ζ = 1/4*": [12, 28, 31, 38, 41, 41, 42, 64, 71, 96, 106, 114, 135, 137, 142, 158, 176, 177, 188, 190, 198, 264, 275, 289, 342, 345, 346, 452, 452, 452, 492, 493, 493, 501, 501, 514, 539, 553, 557, 600, 600, 603, 2225, 2228, 2232, 2234, 2235, 2266], "ζ = 1/2": [23, 25, 30, 38, 39, 40, 41, 76, 95, 111, 113, 116, 121, 142, 147, 152, 178, 179, 190, 214, 217, 232, 234, 288, 343, 347, 349, 451, 451, 451, 492, 493, 493, 494, 495, 514, 539, 565, 566, 596, 597, 602, 2224, 2229, 2232, 2234, 2236, 2265]}, "(ζ, ζ, 0)": {"ζ = 0": [0, 0, 0, 41, 42, 42, 49, 50, 54, 89, 96, 96, 136, 144, 147, 147, 172, 184, 186, 189, 193, 282, 291, 292, 340, 343, 343, 452, 453, 453, 492, 492, 492, 508, 513, 520, 536, 536, 545, 601, 602, 604, 2227, 2228, 2233, 2233, 2233, 2266], "ζ = 1/3*": [21, 32, 32, 40, 40, 43, 58, 58, 92, 111, 121, 121, 141, 141, 145, 157, 167, 167, 198, 198, 209, 251, 259, 259, 344, 348, 348, 451, 451, 451, 493, 493, 494, 494, 494, 502, 559, 559, 561, 598, 598, 599, 2223, 2231, 2231, 2236, 2236, 2265], "ζ = 1/2": [23, 25, 30, 38, 39, 40, 41, 76, 95, 111, 113, 116, 121, 142, 147, 152, 178, 179, 190, 214, 217, 232, 234, 288, 343, 347, 349, 451, 451, 451, 492, 493, 493, 494, 495, 514, 539, 565, 566, 596, 597, 602, 2224, 2229, 2232, 2234, 2236, 2265]}, "(0, 0, ζ)": {"ζ = 0": [0, 0, 0, 41, 42, 42, 50, 50, 50, 89, 96, 96, 136, 136, 147, 147, 172, 184, 186, 186, 194, 284, 291, 291, 340, 343, 343, 452, 452, 453, 492, 492, 492, 508, 508, 524, 536, 536, 545, 601, 601, 604, 2227, 2227, 2233, 2233, 2237, 2266], "ζ = 1/4*": [24, 24, 37, 37, 39, 41, 43, 43, 88, 104, 123, 123, 133, 133, 144, 144, 166, 170, 194, 194, 201, 266, 271, 271, 344, 346, 346, 451, 451, 452, 493, 493, 493, 496, 496, 514, 553, 553, 558, 598, 598, 602, 2227, 2227, 2234, 2234, 2238, 2265], "ζ = 1/2": [15, 15, 38, 42, 42, 42, 60, 60, 107, 107, 131, 133, 136, 136, 144, 156, 167, 167, 215, 224, 224, 226, 226, 236, 348, 349, 349, 451, 451, 451, 487, 487, 494, 494, 494, 507, 565, 565, 568, 594, 594, 599, 2226, 2226, 2234, 2234, 2238, 2265]}}, "density_of_states": {"bin_width_cm-1": 200, "percent_of_modes": [41, 15, 28, 3, 0, 0, 0, 0, 0, 0, 0, 12]}, "mean_frequency_cm-1": 527, "mean_frequency_by_element_cm-1": {"Ag": 94, "Co": 357, "C": 742, "N": 556}, "debye_temperature_of_the_mean_frequency_K": 1011, "widest_gap_cm-1": 1619, "branch_groups": [{"branches": 24, "range_cm-1": [0, 295], "kinetic_energy_percent": {"N": 44, "Ag": 36, "C": 13}}, {"branches": 3, "range_cm-1": [339, 350], "kinetic_energy_percent": {"C": 67, "N": 33}}, {"branches": 3, "range_cm-1": [450, 453], "kinetic_energy_percent": {"C": 85, "N": 15}}, {"branches": 6, "range_cm-1": [487, 524], "kinetic_energy_percent": {"C": 76, "N": 22}}, {"branches": 3, "range_cm-1": [536, 568], "kinetic_energy_percent": {"N": 49, "C": 45}}, {"branches": 3, "range_cm-1": [594, 604], "kinetic_energy_percent": {"Co": 40, "C": 38, "N": 20}}, {"branches": 5, "range_cm-1": [2223, 2240], "kinetic_energy_percent": {"C": 55, "N": 45}}, {"branches": 1, "range_cm-1": [2265, 2266], "kinetic_energy_percent": {"C": 56, "N": 44}}], "zero_point_energy_meV_per_atom": 98.0, "vibrational_free_energy_meV_per_atom": {"50 K": 97, "100 K": 93, "200 K": 78, "298 K": 55, "600 K": -48, "1000 K": -235}, "vibrational_entropy_J_per_K_mol_atoms": {"50 K": 4.9, "100 K": 10.2, "200 K": 18.8, "298 K": 25.4, "600 K": 39.2, "1000 K": 50.4}, "isochoric_heat_capacity_J_per_K_mol_atoms": {"50 K": 5.8, "100 K": 9.8, "200 K": 15.1, "298 K": 17.9, "600 K": 21.1, "1000 K": 22.8}, "isochoric_specific_heat_at_298_K_J_per_g_K": 0.533, "mean_on_site_force_constant_N_per_m": {"Ag": 132, "Co": 609, "C": 758, "N": 689}, "rms_displacement_along_one_axis_at_298_K_Å": null, "rms_displacement_along_one_axis_at_0_K_Å": null, "rms_displacement_by_axis_at_298_K_Å": null}, "measured": ["Measured: highest zone-centre phonon 2205 cm⁻¹ (80 K, Raman spectroscopy)."], "ground_state": {"method": "r²SCAN", "program": "dft", "energy_above_hull_meV_per_atom": 370, "magnetic_order": "none"}, "notes_on_the_results": {"notes": ["The optical frequencies at Γ are without the shift of the longitudinal modes, which takes none above the highest.", "The zone's boundary is listed only where a wave doubles the cell. The softest mode there has 81% of its kinetic energy on Ag and 15% on N. Ag moves furthest.", "A mode at Γ or on the zone's boundary is too soft, beside the calculation's noise, to be sure of its frequency or that it's real, so the displacements are unsettled and may be far off, and the sums at 50 to 200 K are less sure than the rest.", "The remaining notes are on the crystal's structure and ground state.", "The crystal's relaxation moved far from the starting structure."]}, "run_times": {"this_property": ["r²SCAN single point, 15 runs (16 atoms, 48 k-points): 18 to 29 s each on 4 vCPUs (AMD EPYC), summing to 6.4 min.", "r²SCAN single point, 36 runs (32 atoms, 24 k-points): 12 to 18 s each on 16 vCPUs (AMD EPYC), summing to 9.2 min.", "r²SCAN DFPT permittivity and Born charges with their ground state (16 atoms, 48 k-points, further k-points of its own for the field's response): 14 s on 16 vCPUs (AMD EPYC).", "phonopy, phonon spectrum and thermal properties from given force constants (16 atoms): 5 s on 4 vCPUs (AMD EPYC).", "phonopy, phonon density of states from given force constants (16 atoms): 2 s on 4 vCPUs (AMD EPYC).", "phonopy, phonon dispersion from given force constants (16 atoms): 2 s on 4 vCPUs (AMD EPYC).", "Together these used 2.9 vCPU-hours."]}}